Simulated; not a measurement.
{"formula": "Pt7Sb", "space_group": "Fm-3m", "property": "phonon-limited electrical resistivity", "method": {"name": "Harmonic phonons and their coupling to the electrons by linear response in PBEsol, with spin–orbit coupling, and then the Boltzmann equation, whose result our own script scales to the converged plasma energy", "program": "dft", "known_error": "In our tests on 16 heavy metals it gave 0.6 to 1.3 times the measured resistivities, and typically 0.85 times."}, "notes": ["The mesh of phonons stands for a supercell 11 Å wide. The electrons' smearing of 0.4 eV, with which the phonons were calculated, can hide a weak charge-density wave. For the sums over the Fermi surface, the phonons and their coupling were interpolated onto a much denser mesh.", "The wire is a square one along an edge of the cubic cell, whose walls scatter every electron diffusely. Wires in other directions may differ: in our two tests on cubic metals, they gave up to 7% more in NiAl, and about twice as much in ReO₃.", "In our tests on 19 superconductors, which were without spin–orbit coupling, λ in PBEsol missed the value inferred from experiment by a factor of 1.4 on average.", "It's in PBEsol since we don't run r²SCAN's linear response with spin–orbit coupling."], "caution": "Some of these results are doubtful; see the notes after them.", "values": {"resistivity_300K_microohm_cm": 53, "resistivity_rise_300K_percent_per_K": 0.34, "resistivity_77K_microohm_cm": 11, "resistivity_of_8nm_wire_along_best_of_three_axes_300K_microohm_cm": 65, "current_weighted_mean_free_path_300K_nm": 3.2, "drude_lifetime_300K_fs": 9.1, "electronic_thermal_conductivity_by_wiedemann_franz_300K_W_per_m_K": 14, "plasma_energy_eV": 3.2, "root_mean_square_fermi_speed_1e6_m_per_s": 0.23, "states_of_both_spins_at_fermi_level_per_eV_per_atom": 1.13, "electron_phonon_coupling_lambda": 0.46, "transport_electron_phonon_coupling": 0.48, "phonon_energy_below_which_half_of_the_transport_coupling_lies_meV": 9.9, "phonon_energy_below_which_half_of_the_resistivity_at_77K_lies_meV": 8.5}, "structure": {"cell": {"a": 7.985}, "sites": [["Pt", "4a", 0, 0, 0], ["Pt", "24d", 0, 0.25, 0.25], ["Sb", "4b", 0.5, 0.5, 0.5]], "relaxed_in": "r²SCAN", "starting_structure": "a calculated one from the Materials Project"}, "ground_state": {"method": "r²SCAN", "program": "dft", "energy_above_hull_meV_per_atom": 34, "magnetic_order": "none"}, "notes_on_the_results": {"notes": ["The values aren't for the structure given, but for the one to which it relaxes again in PBEsol without spin–orbit coupling, where its volume is 1.6% smaller.", "In μΩ cm, the resistivity is 1207 times the transport coupling, λ_tr, over the square of the plasma energy in eV, times 0.98 for how fully 300 K excites the phonons, and times 0.95 for the rest: the current favours the states that scatter least, and the bands change within kT of the Fermi level. The rise with temperature and the value at 77 K are by Ziman's formula, which at 77 K lay 10 to 80% above the full Boltzmann equation in our tests.", "The mean free path isn't scaled to the converged plasma energy, and its convergence with the mesh for the Fermi surface wasn't checked. With an eighth of the points on the mesh for the Fermi surface, the resistivity comes out 7% lower, and the wire's differs by 9%. That is usually mostly the coarser mesh's own error, and no error bar. The full mesh's density of states is within 3% of the converged one. The phonons' own mesh wasn't refined."]}, "run_times": {"this_property": ["PBEsol single point, 2 runs (8 atoms): 5 s (4×4×4 k-mesh) and 5 s (9×9×9 k-mesh) on 4 vCPUs.", "PBEsol relaxation (8 atoms, 7×7×7 k-mesh, 5 steps): 12 s on 4 vCPUs (Intel Xeon Platinum 8175M).", "PBEsol+SOC DFPT electron–phonon coupling with its ground state, Boltzmann resistivity and Eliashberg equations (8 atoms, 6×6×6 k-mesh, 2×2×2 q-mesh, 16×16×16 fine k- and q-mesh): 2.5 h on 60 vCPUs (Intel Xeon).", "Together these used 149 vCPU-hours."]}}